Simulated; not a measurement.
{"formula": "Tl2TeO3", "space_group": "P2_1/c", "property": "point defect", "of": {"defect": "Cr on Te's site"}, "method": {"name": "HSE06 supercell at one k-point, with the atoms held where r²SCAN+rVV10 left them after a search in PBEsol, and corrected for its size", "program": "VASP 6.6.1, with our DFT code for the band gap and the permittivities, and pydefect 0.10.1 for the correction", "known_error": "Twelve levels of V to Ni in five semiconductors, none an oxide or halide, lay 0.2 eV too near the valence band on average and up to 0.75."}, "notes": ["Charges from +2 to −2 were calculated, in a supercell of 48 atoms whose images lie 9.6 Å apart. There, at one mean-value k-point, away from Γ, VASP relaxed 26 defect structures with PBEsol, and then, with r²SCAN+rVV10, the best at each charge that the defect held. A relaxation stops, often at its first step in the second functional, once it is predicted to gain under 4 meV more in the first or 8 meV in the second, and that gain is counted. One that runs out of steps may have up to 50 meV left. The size correction (after Kumagai and Oba) uses a static permittivity of 17 to 20 by axis.", "Only the nearest neighbours are listed, so longer bonds may be left out.", "In such a compound of Tl, HSE06's gap may be too wide as well as too narrow, and the levels' depths err with it.", "The remaining notes are on the crystal's structure and ground state.", "The gap in r²SCAN+rVV10 is typically 20 to 30% too narrow, by our tests."], "caution": "Some of these results are doubtful; see the notes after them.", "values": {"host_band_gap_eV": 3.1, "stable_charges": null, "transition_levels": [{"charges": "+2/+1", "above_valence_band_eV": 0.95, "below_conduction_band_eV": 2.14}, {"charges": "+1/-1", "above_valence_band_eV": null, "below_conduction_band_eV": null}, {"charges": "-1/-2", "above_valence_band_eV": 2.25, "below_conduction_band_eV": 0.85}]}, "structure": {"cell": {"a": 8.877, "b": 4.824, "c": 11.693, "beta": 109.48}, "sites": [["Tl", "4e", 0.0044, 0.2348, 0.3854], ["Tl", "4e", 0.3079, 0.2305, 0.1884], ["Te", "4e", 0.3339, 0.7494, 0.4291], ["O", "4e", 0.1142, 0.7006, 0.3424], ["O", "4e", 0.3312, 0.1384, 0.4265], ["O", "4e", 0.4078, 0.6956, 0.2976]], "relaxed_in": "r²SCAN+rVV10", "starting_structure": "a calculated one from the Materials Cloud three-dimensional crystals database, as copied in the data set Massive Atomic Diversity"}, "ground_state": {"method": "r²SCAN+rVV10", "program": "our DFT code", "energy_above_hull_meV_per_atom": 0, "magnetic_order": "none"}, "notes_on_the_results": {"notes": ["VASP then ran HSE06 on five of the defect's structures and on the perfect cell, with the atoms held. Those are the states that were stable in r²SCAN or might become so, with any other spin that lay lowest in PBEsol but that neither of the two could hold, and the hybrid hasn't tested any other charge. The valence-band top is the perfect cell's highest level, moved by r²SCAN's step from its k-point to the true top, and the gap of 3.1 eV is HSE06's by our DFT code. These values leave out spin–orbit coupling, which narrows the ground state's gap by 0.10 eV.", "At a charge of 0 it was run only without spin, between two states that have spin. So a lower state there may have been missed, and the level that skips it isn't settled.", "As the Fermi level rises through the gap, the defect's charge seems to go from +2 to +1, then −1, then −2. (+2/+1) lies 0.95 eV above the valence-band top and 2.14 eV below the conduction-band bottom. (+1/−1) isn't settled, and came out 2.14 eV above the valence-band top and 0.96 eV below the conduction-band bottom. It takes more than one electron at once (negative U), and there the charge 0 lies 0.39 eV higher. (−1/−2) lies 2.25 eV above the valence-band top and 0.85 eV below the conduction-band bottom.", "Counting from the valence-band top, the study from r²SCAN+rVV10's energies, in the same gap, has (+2/+1) at 1.28 eV; (+1/0) at 1.85 eV; (0/−1) at 2.06 eV; (−1/−2) at 2.50 eV.", "At a charge of +2, it has 4 O at 1.61 to 1.72 Å, where Te had 3 O at 1.88 Å, and lies 0.7 Å off the site, and one O atom has moved 1.9 Å off its site. At a charge of +1, with one unpaired electron and 83% of the atoms' spin on one Cr, it has 4 O at 1.63 to 1.85 Å, where Te had 3 O at 1.88 Å, and lies 0.6 Å off the site, and one O atom has moved 1.9 Å off its site. At a charge of −1, with one unpaired electron and 91% of the atoms' spin on one Cr, it has 4 O at 1.66 to 1.73 Å, where Te had 3 O at 1.88 Å, and lies 0.5 Å off the site, and 2 O atoms have moved 2.4 to 2.5 Å towards the defect's site. At a charge of −2, with two unpaired electrons and 97% of the atoms' spin on one Cr, it has 4 O at 1.73 to 1.80 Å, where Te had 3 O at 1.88 Å, and lies 0.5 Å off the site, and 2 O atoms have moved 2.4 to 2.5 Å towards the defect's site.", "At a charge of 0, HSE06 leaves a force of 1.1 eV/Å, net of any in the perfect cell, on an atom of a localised state that misses being stable by 0.39 eV, so that state might gain up to some tenths of an eV by relaxing.", "At a charge of 0 at least one starting structure didn't settle, or rearranged the whole cell, and is left out. Where Cr has a partly filled d or f shell, its levels are less sure, since its structures and spins come from semilocal functionals, and a hybrid too can misplace such a shell."]}, "run_times": {"this_property": ["Our DFT code, r²SCAN single point (24 atoms, 18 k-points): 15 s on 4 vCPUs (AMD EPYC).", "Our DFT code, r²SCAN single point (24 atoms, 96 k-points): 14 s on 16 vCPUs (AMD EPYC).", "Our DFT code, r²SCAN single point with band energies, 4 runs (24 atoms, 18 k-points): from 8 s (bands at 15 k-points) to 21 s (bands at 74 k-points) on 16 vCPUs (AMD EPYC), summing to 54 s.", "Our DFT code, HSE06 single point with band energies (24 atoms, 18 k-points, bands at 2 k-points): 3.0 min on 16 vCPUs (AMD EPYC).", "Our DFT code, r²SCAN single point with band energies (24 atoms, 50 k-points, bands at 4 k-points): 27 s on 4 vCPUs (Intel Xeon Platinum 8175M).", "Our DFT code, r²SCAN DFPT Γ-point phonons, permittivity and Born charges with their ground state (24 atoms, 36 k-points, further k-points of its own for the field's response): 2.1 min on 16 vCPUs (Intel Xeon 6975P-C).", "pydefect, finite-size charge corrections, 28 runs: 2 to 3 s each on 4 vCPUs, summing to 65 s.", "Its runs, timed or not, include those on the perfect crystal, and the semilocal search for the defect's structures."]}}